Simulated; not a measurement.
{"title": "Selective deposition: binding and first reactions of CoCp₂ [bis(cyclopentadienyl)cobalt] on amorphous SiO₂ with 4.1 OH per nm²", "notation": "A star marks what is bound to the surface. Cp is cyclopentadienyl.", "series": [{"series": "Selective deposition: CoCp₂ [bis(cyclopentadienyl)cobalt] on each surface", "what_changes": "the surface"}, {"series": "Selective deposition: each precursor on amorphous SiO₂ with 4.1 OH per nm²", "what_changes": "the precursor"}], "method": {"slab": "The slab was cut from a glass that the learned potential PET-MAD-S 1.6 quenched from the melt, and that r²SCAN+rVV10 relaxed to zero stress. Its lower part is held, and the cut bonds there are capped with H or OH. That potential chose which silanols to condense, and annealed the top, and r²SCAN+rVV10 then chose among several forms. For this record DFT relaxed all but the 34 held atoms of the slab's 101 (Si₂₉H₁₂O₆₀), in a periodic cell of 12.05 by 12.04 Å at 91° (1.45 nm²) that is 30 Å high.", "dft": "Plane-wave PAW DFT in our DFT code, with a cutoff of 540 eV (around which the plane waves fade out), the Γ point alone, Gaussian smearing of 0.01 eV and a dipole correction. Each gas is one molecule in a box, at the same cutoff. Structures were converged on r²SCAN+rVV10's own forces, to 0.03 eV/Å unless a doubt says otherwise, by our optimiser, in which a learned potential only chooses the next point. Each energy is then a single point with a search for lower electronic states, magnetic ones included. The values in HSE06-D3(BJ), optB88-vdW and rev-vdW-DF2 are such single points on r²SCAN+rVV10's structures, and not those methods' own minima or saddles. ωB97M-V was run only where r²SCAN+rVV10 gives the slab a gap of over 1.2 eV in all the states concerned.", "search_for_poses": "Poses of the whole molecule were proposed by the learned potential PET-MAD-S 1.6.0 and another learned potential, from 240 starts and by brief heating. DFT relaxed 7 of the lowest. The bound state is the lowest that stayed whole, of those and of the reactions' own starts, and a lower one may exist.", "search_for_reactions": "The sorts of reaction were chosen by rule, from the molecule's groups and the face's sites. Each was searched with the potential PET-MAD (PET-MAD-S 1.6, learned from r²SCAN without spin), with D3(BJ) added, from many docked starts at a few sites of each kind and from the lowest poses, by climbing from half-made bonds and by driving them. A second search with a learned potential proposed further paths. DFT followed the likeliest paths of the likeliest sorts, going by their tops and by how firmly their products are held. A product is its own path's, and a lower one may lie at another site. A saddle has a negative curvature in DFT, and was followed down on both sides. No barrier was searched for between the gas, the bound state and a path's own start. A lower path, or another reaction altogether, may exist.", "warnings": "The optimiser's points go through the program's interface for dynamics, which can warn of a trajectory's energy whenever the search jumps to an unrelated structure. A real change of electronic state at a given structure shows against its single point, and is then listed as a doubt.", "states": "All of these are r²SCAN+rVV10's, unless a key names another method. An atom's number is its place in the cell, and a bonded neighbour is any atom within about 1.3 times the sum of the covalent radii, which at a saddle can be a mere contact. Energies count from the surface before the step, with any arriving gas far away. An imaginary wavenumber is from DFT's curvature along a direction that the optimiser's model gave, so its size is a lower limit. Atoms' moments are Hirshfeld's. A slab's gap and edges are those of the whole thin slab at its k-points, surface states and underside included, so they aren't the material's own. Where a molecule has no bound empty level, its LUMO is a state of its box. The dipole is the whole cell's, and is positive where its positive end is on top. Lists of vibrations hold the other atoms still, and so can give a smaller imaginary one. Positions are those of the molecule and the atoms that hold it, with the vacuum along +z."}, "known_errors": ["This method's transition states missed our check against measurements: r²SCAN+rVV10 put 18 of 19, mostly of small molecules on silicon and metals, lower against the gas than experiments do, and was off by 0.38 eV on average (76% of their mean size, or 3.7 decades in a rate at 250 °C), and rev-vdW-DF2 by 0.30 eV (59%). A second check judged r²SCAN+rVV10's mean errors by pass marks that we fixed beforehand. Its measurements are mostly of small molecules, and its desorptions mostly of weakly bound ones, near 200 K. The 55 free-energy barriers to desorption from metals were 22% off, mostly too high, which passes, but is no better than guessing one value for all (rev-vdW-DF2 was 30% off, mostly too low, and misses). Without Au and Ag r²SCAN+rVV10's error is 32%, which would miss. The 31 on bare oxides and graphite were 18% off, which passes (rev-vdW-DF2 was 29% off, and misses). The 20 prefactors of desorption were 1.5 decades off, mostly too high, which only just passes, but is no better than guessing one value for all. The 16 free-energy barriers to a first reaction on metals were 26% off, mostly too low, which misses (rev-vdW-DF2 was 26% off, mostly too low, and misses). The 14 free-energy barriers to a layer's decomposition on metals were 51% off, mostly too high, which misses, and is no better than guessing one value for all (rev-vdW-DF2 was 50% off, and misses). The worst was four times too high, in a perfect layer that left its fragments no free site, and 3 more layers gave no value. The 10 chances that a precursor reacts at a collision were 4.2 decades off, too high in 8, which misses, and is no better than guessing one value for all (rev-vdW-DF2 was 4.0 decades off, too high in 8, and misses). About half of those references are our estimates from the dose that saturates a face, whereas the calculation is for its best site. The 12 chances that H₂ or CH₄ reacts at a collision with a metal were 1.6 decades off, too high in 12, which passes (rev-vdW-DF2 was 1.0 decades off, too high in 10, and passes). The 43 full layers' densities were 27% off, which misses. On metals the outcome was right for 42 of 43 molecules that react on heating, and 18 of 27 that leave whole, which misses. Another 5 of its slowest cases hadn't ended. No rate was checked for a precursor of Mo, Ru or Hf, on a native oxide, or for any precursor on a layer.", "In r²SCAN+rVV10, 39 bound states moved by 0.02 eV on average (1% of the binding), and by 0.2 eV at most. The tops of 34 fastest reactions moved by 0.11 eV (11% of the barrier): four were lower by 0.1 to 0.5 eV, and three were higher, the worst by 0.8 and 1.2 eV. Once a slower reaction's top fell by 0.5 eV, which made it the fastest. Both searches share their potentials and their rules for sites, so they can miss the same path.", "Four cases with cobalt's spin, three of them on its oxide, were repeated in VASP as r²SCAN+rVV10 single points. Of their 14 energies, 12 agree within 0.03 eV (by 1% of their mean size, on average). The other two are 0.4 and 1.1 eV higher in VASP (32% and 24%), which kept another spin in the first, and probably another electronic state in the second. Two repeats on the metal didn't finish.", "Outside the rates, energies are electronic ones, extrapolated to no smearing, with no zero-point, thermal or entropy terms and no spin–orbit coupling. They hold for this slab and coverage, and the slab's size wasn't varied for this case.", "The face is one ideal slab, without steps, defects or impurities other than any that its description names, and it carries one such molecule in each cell.", "These are calculated steps on ideal slabs, and no forecast of whether or where a film grows, even where the methods agree. A rule that we built on such steps called 22 of 50 published cases of selective deposition rightly (44%), where always saying “no selectivity” gets 25.", "The SiO₂ slab isn't in its lowest form. The values here count from the slab as it was prepared, unless they say otherwise."], "doubts": ["This is one patch of 1.5 nm² of one glass, whose sites differ from each other and from other patches'. It has strained small rings, and hollows about 5 Å deep."], "binding": {"value": {"quantity": "adsorption energy, which is negative where it binds. With its sign turned it's the barrier to desorption, if none lies in the way of adsorption", "eV": {"r²SCAN+rVV10": -0.9, "HSE06-D3(BJ)": -0.98, "optB88-vdW": -1.08, "rev-vdW-DF2": -0.81}, "agreement": "The slab's 4 methods with dispersion agree on the sign, and span 0.27 eV, or 30% of r²SCAN+rVV10's value."}, "relaxed_poses_above_the_lowest_in_r²SCAN+rVV10_eV": "0.00, 0.01, 0.01, 0.01, 0.01, 0.02, 0.09. These are the relaxations' own energies, before any search for a lower magnetic state.", "shortest_distances_Å": {"its C to the face's H": 2.17}, "states": {"the surface alone": {"bonded_neighbours_Å": {"H93": "O92 0.96"}, "bader_charges_e": {"H93": 0.61}, "gap_eV": {"r²SCAN+rVV10": 6.22, "HSE06-D3(BJ)": 7.34}, "band_edges_from_the_vacuum_eV": {"r²SCAN+rVV10": {"highest_filled": -8.15, "lowest_empty": -1.93}, "HSE06-D3(BJ)": {"highest_filled": -9.09, "lowest_empty": -1.75}}, "dipole_e_Å": -0.49}, "the free molecule": {"bonded_neighbours_Å": {"Co102": "10 C at 2.06 to 2.12", "C116": "H121 1.08, C115 1.43, C117 1.43, Co102 2.06", "C117": "H122 1.08, C113 1.41, C116 1.43, Co102 2.11"}, "bader_charges_e": {"Co102": 0.78, "C116": -0.14, "C117": -0.1}, "moments_muB": {"molecule": 1.0, "Co102": 0.81}, "homo_lumo_gap_eV": {"r²SCAN+rVV10": 0.87, "HSE06-D3(BJ)": 2.43}}, "the bound molecule": {"bonded_neighbours_Å": {"H93": "O92 0.97", "Co102": "10 C at 2.06 to 2.12", "C116": "H121 1.08, C117 1.42, C115 1.44, Co102 2.06", "C117": "H122 1.08, C116 1.42, C113 1.43, Co102 2.12"}, "bader_charges_e": {"H93": 0.62, "Co102": 0.77, "C116": -0.18, "C117": -0.17, "sum over the atoms from the gas": 0.06}, "moments_muB": {"cell": 1.0, "Co102": 0.81}, "gap_eV": {"r²SCAN+rVV10": 0.92, "HSE06-D3(BJ)": 2.47}, "dipole_e_Å": -0.41}}, "vibrations": {"method": "r²SCAN+rVV10, harmonic, with imaginary wavenumbers written as negative", "moving_atoms": "C10H10Co", "zero_point_energy_less_the_reactants_eV": 0.06, "wavenumbers_per_cm": [3246, 3240, 3236, 3230, 3228, 3222, 3219, 3216, 3208, 3194, 1463, 1455, 1430, 1425, 1373, 1365, 1358, 1321, 1277, 1276, 1133, 1125, 1073, 1069, 1068, 1048, 1029, 1023, 1007, 1003, 914, 912, 904, 899, 870, 854, 845, 840, 836, 822, 807, 796, 792, 771, 610, 596, 591, 408, 394, 340, 326, 291, 272, 237, 159, 155, 85, 70, 49, 45, 42, 35, 26]}, "positions_Å": "O92 -0.88 0.77 15.83; H93 -0.11 1.36 15.87; Co102 2.77 3.97 16.85; C103 2.59 6.08 17.05; C104 3.66 5.73 16.19; C105 4.62 4.96 16.93; C106 4.14 4.80 18.24; C107 2.85 5.43 18.30; H108 1.74 6.69 16.82; H109 3.76 6.02 15.15; H110 5.53 4.54 16.54; H111 4.60 4.23 19.03; H112 2.20 5.45 19.17; C113 2.68 2.56 15.35; C114 3.18 1.91 16.52; C115 2.22 2.08 17.54; C116 1.09 2.78 16.98; C117 1.35 3.01 15.60; H118 3.21 2.64 14.41; H119 4.16 1.47 16.62; H120 2.31 1.76 18.56; H121 0.19 3.03 17.52; H122 0.70 3.49 14.88"}, "reactions": [{"sort": "exchange of its C₅H₅ with the face's O–H", "equation": "O–H* + CoCp₂ → O–Co(C₅H₅)* + CpH", "reacting_bonds": {"where_the_path's_search_began": "at an OH bonded to one Si, with that group's own hydrogen", "bonds_to_form": ["H99–C113", "Co102–O98"], "bonds_to_break": ["O98–H99"], "bonds_free_to_break_or_stay": ["Co102–C113", "Co102–C114", "Co102–C115", "Co102–C116", "Co102–C117"]}, "outcome": "Two saddles were found on the path.", "doubts": ["Some of these results are doubtful; see the notes after them."], "clusters": "A value “on a cluster” is the slab's in HSE06-D3(BJ), plus the named method's less HSE06-D3(BJ)'s on C10H14CoOSi, which is cut from each structure around the reacting atoms, with H on its 3 cut bonds. A gas is its own cluster. Those runs are our DFT code's, all-electron and scalar-relativistic, with the functionals in x2c-TZVPPall with added diffuse functions, and with no counterpoise correction. Whatever the cluster leaves out, such as most of a molecule's binding by dispersion, stays the hybrid's. As a test of the cut, the change from r²SCAN+rVV10 to HSE06-D3(BJ) in the barrier differs by 0.06 eV between cluster and slab, or 7% of that value.", "values": [{"quantity": "barrier, from the bound molecule to the highest saddle", "eV": {"r²SCAN+rVV10": 0.92, "HSE06-D3(BJ)": 1.12, "optB88-vdW": 0.82, "rev-vdW-DF2": 0.77}, "agreement": "The slab's 4 methods with dispersion span 0.35 eV, or 38% of r²SCAN+rVV10's value."}, {"quantity": "energy of the highest saddle, from the reactants apart", "eV": {"r²SCAN+rVV10": 0.02, "HSE06-D3(BJ)": 0.14, "optB88-vdW": -0.26, "rev-vdW-DF2": -0.05, "ωB97M-V on a cluster": 0.36}, "agreement": "The slab's 4 methods with dispersion disagree on the sign, and span 0.40 eV."}, {"quantity": "reaction energy with all the products on the surface, from the reactants apart", "eV": {"r²SCAN+rVV10": -0.65, "HSE06-D3(BJ)": -0.59, "optB88-vdW": -0.89, "rev-vdW-DF2": -0.5, "ωB97M-V on a cluster": -0.58}, "agreement": "The slab's 4 methods with dispersion agree on the sign, and span 0.39 eV, or 60% of r²SCAN+rVV10's value."}, {"quantity": "reaction energy with the by-product in the gas, from the reactants apart"}, {"quantity": "desorption energy of the by-product, which includes the surface's relaxation afterwards, with no barrier searched for", "eV": {"r²SCAN+rVV10": 1.19, "HSE06-D3(BJ)": 0.51, "optB88-vdW": 1.55, "rev-vdW-DF2": 1.53}, "agreement": "The slab's 4 methods with dispersion agree on the sign, and span 1.04 eV, or 87% of r²SCAN+rVV10's value."}], "notes": ["Where two minima follow each other on the path, the saddle between them wasn't located. They can differ in conformation or in bonding.", "ωB97M-V on a cluster gave no energy for the surface after the step. A closed shell or a doublet on the cluster can't stand for the slab's spin."], "states": [{"state": "the path's start", "is": "a minimum", "energy_eV": -0.85, "lengths_Å": {"H99–C113": 2.65, "Co102–O98": 3.5, "O98–H99": 0.98, "Co102–C113": 2.13, "Co102–C114": 2.1, "Co102–C115": 2.09, "Co102–C116": 2.11, "Co102–C117": 2.05}, "bonded_neighbours_Å": {"O98": "H99 0.98, Si74 1.62", "H99": "O98 0.98", "Co102": "10 C at 2.05 to 2.13", "C113": "H118 1.08, C114 1.41, C117 1.43, Co102 2.13", "C114": "H119 1.08, C113 1.41, C115 1.44, Co102 2.10", "C115": "H120 1.08, C116 1.41, C114 1.44, Co102 2.09", "C116": "H121 1.08, C115 1.41, C117 1.43, Co102 2.11", "C117": "H122 1.08, C113 1.43, C116 1.43, Co102 2.05"}, "bader_charges_e": {"O98": -1.46, "H99": 0.62, "Co102": 0.76, "C113": -0.12, "C114": -0.14, "C115": -0.11, "C116": -0.1, "C117": -0.12, "sum over the atoms from the gas": 0.07}, "moments_muB": {"cell": 1.0, "Co102": 0.81}, "gap_eV": {"r²SCAN+rVV10": 0.91, "HSE06-D3(BJ)": 2.43}, "dipole_e_Å": -0.39}, {"state": "saddle 1", "is": "a saddle", "energy_eV": 0.02, "lengths_Å": {"H99–C113": 1.37, "Co102–O98": 3.45, "O98–H99": 1.33, "Co102–C113": 2.19, "Co102–C114": 2.08, "Co102–C115": 2.06, "Co102–C116": 2.04, "Co102–C117": 2.04}, "angles_deg": {"O98–H99–C113": 165, "Co102–C113–H99": 82, "H99–O98–Co102": 32, "C113–Co102–O98": 51, "C114–Co102–O98": 75, "C115–Co102–O98": 113, "C116–Co102–O98": 117, "C117–Co102–O98": 79}, "imaginary_wavenumber_per_cm": 1141, "bonded_neighbours_Å": {"O98": "Si74 1.59", "H99": "C113 1.37", "Co102": "10 C at 2.04 to 2.19", "C113": "H118 1.10, H99 1.37, C114 1.47, C117 1.47, Co102 2.19", "C114": "H119 1.08, C115 1.41, C113 1.47, Co102 2.08", "C115": "H120 1.08, C114 1.41, C116 1.43, Co102 2.06", "C116": "H121 1.08, C117 1.41, C115 1.43, Co102 2.04", "C117": "H122 1.08, C116 1.41, C113 1.47, Co102 2.04"}, "bader_charges_e": {"O98": -1.48, "H99": 0.41, "Co102": 0.82, "C113": -0.22, "C114": -0.12, "C115": -0.09, "C116": -0.09, "C117": -0.12}, "moments_muB": {"cell": 1.0, "Co102": 0.78}, "gap_eV": {"r²SCAN+rVV10": 1.48, "HSE06-D3(BJ)": 2.86}, "dipole_e_Å": -0.04}, {"state": "intermediate 1", "is": "a minimum", "energy_eV": -0.51, "lengths_Å": {"H99–C113": 1.09, "Co102–O98": 3.65, "O98–H99": 2.81, "Co102–C113": 2.31, "Co102–C114": 2.04, "Co102–C115": 2.04, "Co102–C116": 2.02, "Co102–C117": 2.01}, "other_bonds_since_the_reactants": "H97–O98 formed, and O96–H97 parted"}, {"state": "intermediate 2", "is": "a minimum", "energy_eV": -0.18, "lengths_Å": {"H99–C113": 1.08, "Co102–O98": 2.29, "O98–H99": 2.38, "Co102–C113": 2.61, "Co102–C114": 2.15, "Co102–C115": 2.04, "Co102–C116": 2.03, "Co102–C117": 2.14}}, {"state": "saddle 2", "is": "a saddle", "energy_eV": -0.15, "lengths_Å": {"H99–C113": 1.08, "Co102–O98": 2.14, "O98–H99": 2.41, "Co102–C113": 2.69, "Co102–C114": 2.41, "Co102–C115": 2.16, "Co102–C116": 1.99, "Co102–C117": 2.1}, "angles_deg": {"O98–H99–C113": 105, "Co102–C113–H99": 99, "H99–O98–Co102": 84, "C113–Co102–O98": 72, "C114–Co102–O98": 84, "C115–Co102–O98": 119, "C116–Co102–O98": 129, "C117–Co102–O98": 91}, "imaginary_wavenumber_per_cm": 109, "bonded_neighbours_Å": {"O98": "Si74 1.58, Co102 2.14", "H99": "C113 1.08", "Co102": "8 C at 1.99 to 2.26, O98 2.14", "C113": "H99 1.08, H118 1.10, C114 1.50, C117 1.51", "C114": "H119 1.08, C115 1.38, C113 1.50", "C115": "H120 1.08, C114 1.38, C116 1.45, Co102 2.16", "C116": "H121 1.08, C117 1.41, C115 1.45, Co102 1.99", "C117": "H122 1.08, C116 1.41, C113 1.51, Co102 2.10"}, "bader_charges_e": {"O98": -1.53, "H99": 0.06, "Co102": 0.94, "C113": 0.06, "C114": -0.07, "C115": -0.09, "C116": -0.11, "C117": -0.11}, "moments_muB": {"cell": 1.0, "Co102": 0.92}, "gap_eV": {"r²SCAN+rVV10": 1.2, "HSE06-D3(BJ)": 2.43}, "dipole_e_Å": 0.02}, {"state": "the path's end", "is": "a minimum", "energy_eV": -0.65, "lengths_Å": {"H99–C113": 1.09, "Co102–O98": 1.88, "O98–H99": 2.84, "Co102–C113": 3.07, "Co102–C114": 3.45, "Co102–C115": 3.0, "Co102–C116": 2.1, "Co102–C117": 2.06}, "bonded_neighbours_Å": {"O98": "Si74 1.58, Co102 1.88", "H99": "C113 1.09", "Co102": "O98 1.88, C103 2.04, C117 2.06, C116 2.10, C104 2.10, C107 2.11, C105 2.11, C106 2.13", "C113": "H99 1.09, H118 1.10, C114 1.49, C117 1.51", "C114": "H119 1.08, C115 1.35, C113 1.49", "C115": "H120 1.08, C114 1.35, C116 1.46", "C116": "H121 1.08, C117 1.41, C115 1.46, Co102 2.10", "C117": "H122 1.08, C116 1.41, C113 1.51, Co102 2.06"}, "bader_charges_e": {"O98": -1.51, "H99": 0.05, "Co102": 0.97, "C113": 0.03, "C114": -0.02, "C115": -0.02, "C116": -0.12, "C117": -0.11}, "moments_muB": {"cell": 1.0, "Co102": 0.93}, "gap_eV": {"r²SCAN+rVV10": 2.05, "HSE06-D3(BJ)": 3.42}, "dipole_e_Å": 0.02}, {"state": "the surface after the step", "is": "a minimum", "lengths_Å": {"Co102–O98": 1.85}, "bonded_neighbours_Å": {"O98": "Si74 1.60, Co102 1.85", "Co102": "O98 1.85, C107 2.11, C106 2.11, C103 2.19, C105 2.20, C104 2.25"}, "bader_charges_e": {"O98": -1.5, "Co102": 1.05}, "moments_muB": {"cell": 3.0, "Co102": 2.52}, "gap_eV": {"r²SCAN+rVV10": 1.63, "HSE06-D3(BJ)": 3.48}, "band_edges_from_the_vacuum_eV": {"r²SCAN+rVV10": {"highest_filled": -5.89, "lowest_empty": -4.26}, "HSE06-D3(BJ)": {"highest_filled": -6.46, "lowest_empty": -2.98}}, "dipole_e_Å": -0.28}, {"state": "the leaving gas", "is": "a molecule of C₅H₆", "lengths_Å": {"H99–C113": 1.1}, "bonded_neighbours_Å": {"H99": "C113 1.10", "C113": "H99 1.10, H118 1.10, C117 1.50, C114 1.50", "C114": "H119 1.08, C115 1.35, C113 1.50", "C115": "H120 1.08, C114 1.35, C116 1.46", "C116": "H121 1.08, C117 1.35, C115 1.46", "C117": "H122 1.08, C116 1.35, C113 1.50"}, "bader_charges_e": {"H99": 0.03, "C113": 0.02, "C114": -0.05, "C115": -0.04, "C116": -0.04, "C117": -0.05}, "homo_lumo_gap_eV": {"r²SCAN+rVV10": 4.15, "HSE06-D3(BJ)": 5.0}}], "vibrations_at_its_top": {"method": "r²SCAN+rVV10, harmonic, with imaginary wavenumbers written as negative", "moving_atoms": "C10H11CoO", "zero_point_energy_less_the_reactants_eV": -0.05, "wavenumbers_per_cm": [3252, 3238, 3237, 3226, 3225, 3217, 3212, 3209, 3201, 3019, 1465, 1444, 1436, 1430, 1411, 1379, 1369, 1356, 1315, 1285, 1282, 1155, 1134, 1112, 1078, 1075, 1066, 1065, 1034, 1006, 1001, 974, 944, 939, 932, 913, 893, 874, 859, 849, 843, 837, 832, 830, 829, 813, 804, 625, 607, 592, 549, 451, 444, 408, 369, 352, 334, 297, 276, 186, 152, 115, 76, 57, 36, 26, 19, 18, -1104]}, "positions_Å": {"saddle 1": "Si74 7.35 1.94 14.86; O98 7.10 2.99 16.03; H99 5.87 3.46 15.83; Co102 4.31 4.56 17.33; C103 4.38 6.01 18.83; C104 5.68 5.76 18.28; C105 6.02 4.41 18.54; C106 4.89 3.80 19.15; C107 3.89 4.82 19.38; H108 3.84 6.95 18.77; H109 6.30 6.48 17.75; H110 6.91 3.90 18.22; H111 4.80 2.76 19.43; H112 2.92 4.66 19.82; C113 4.64 3.76 15.32; C114 3.58 3.08 16.08; C115 2.56 3.99 16.42; C116 2.96 5.29 15.99; C117 4.23 5.17 15.38; H118 4.97 3.35 14.36; H119 3.57 2.02 16.29; H120 1.65 3.76 16.95; H121 2.42 6.20 16.16; H122 4.81 6.00 14.98", "the surface after the step": "Si74 7.36 1.91 14.86; O98 7.13 2.91 16.09; Co102 5.43 3.60 16.31; C103 3.79 3.49 14.85; C104 4.42 4.74 14.66; C105 4.35 5.47 15.87; C106 3.68 4.66 16.83; C107 3.33 3.43 16.19; H108 3.71 2.70 14.12; H109 4.91 5.07 13.75; H110 4.78 6.44 16.04; H111 3.44 4.94 17.85; H112 2.79 2.60 16.64"}, "notes_on_the_results": {"doubts": ["By intermediate 1, O96–H97 parted too. The energies include that.", "The total spin changes between the path's end and the products apart. The crossing between the spin states wasn't calculated, and may lie higher or slow the step.", "The program warned of the electronic state or energy of the surface after the step (changed spin)."]}}], "rates": {"about": "Rates are by transition-state theory, from each named method's energies on r²SCAN+rVV10's structures, with a value for each temperature. The spread is the range of the methods' logarithms. rev-vdW-DF2 and optB88-vdW are close kin, so their agreement shows little. Gases are ideal, with their translation, rigid rotation, symmetry number and spin. Calculated vibrations are r²SCAN+rVV10's harmonic ones, of the whole molecule and of the surface's light atoms that it engages. A small imaginary one counts as real, and any under 50 cm⁻¹ is raised to that. Every site is taken to cover 0.2 nm², to match the calculated one, to ignore its neighbours and to trap each molecule that strikes it while it's empty. Desorption follows from that by detailed balance. “At once” marks a constant over kT/h, about 10¹³ s⁻¹, where this theory fails and no spread is given. A reaction's rate is how fast an unreacted site is converted for good, if that were its only reaction. A product can fall back until its by-product leaves, or until a further step uses it up, which is assumed to take a second. Only the time that a site spends unreacted is counted, so a rate can exceed that step's. The rate includes the wait for a molecule, so it can't exceed the collisions, and methods that all reach that limit may still differ on the barrier. Tunnelling, other conformers and a weakly bound molecule's free gliding are left out, so the spread isn't the whole error. These are single steps on an ideal face, and not rates of growth.", "celsius": [150, 250, 350, 450], "gas_pressure_Pa": 10, "log10_collisions_with_a_site_per_second": [4.3, 4.2, 4.2, 4.2], "the_whole_molecule": {"vibrations": "calculated", "entropy_of_adsorption_J_per_mol_K_at_250_C_and_1_bar": -173, "desorption": {"log10_prefactor_per_second_at_250_C": 17.0, "arrhenius_activation_energy_eV_at_250_C": {"r²SCAN+rVV10": 0.78, "rev-vdW-DF2": 0.69, "optB88-vdW": 0.96, "HSE06-D3(BJ)": 0.86}, "log10_rate_constant_per_second": {"r²SCAN+rVV10": [7.7, 9.5, 10.7, 11.6], "rev-vdW-DF2": [8.8, 10.4, 11.4, 12.2], "optB88-vdW": [5.6, 7.8, 9.3, 10.3], "HSE06-D3(BJ)": [6.8, 8.8, 10.1, 11.0], "spread": [3.2, 2.6, 2.1, 1.9]}}, "log10_share_of_sites_taken_if_it_did_not_react": {"r²SCAN+rVV10": [-3.5, -5.3, -6.5, -7.4], "rev-vdW-DF2": [-4.5, -6.2, -7.2, -8.0], "optB88-vdW": [-1.3, -3.6, -5.1, -6.1], "HSE06-D3(BJ)": [-2.5, -4.6, -5.9, -6.9], "spread": [3.2, 2.6, 2.1, 1.9]}}, "reactions": [{"equation": "O–H* + CoCp₂ → O–Co(C₅H₅)* + CpH", "vibrations": "calculated", "over_its_transition_state_from_the_bound_molecule": {"log10_prefactor_per_second_at_250_C": 12.1, "arrhenius_activation_energy_eV_at_250_C": {"r²SCAN+rVV10": 0.81, "rev-vdW-DF2": 0.65, "optB88-vdW": 0.71, "HSE06-D3(BJ)": 1.0}, "log10_rate_constant_per_second": {"r²SCAN+rVV10": [2.5, 4.3, 5.5, 6.5], "rev-vdW-DF2": [4.3, 5.8, 6.8, 7.5], "optB88-vdW": [3.6, 5.2, 6.3, 7.1], "HSE06-D3(BJ)": [0.1, 2.4, 4.0, 5.1], "spread": [4.2, 3.4, 2.8, 2.4]}}, "log10_reverse_rate_constant_per_second": {"r²SCAN+rVV10": [6.3, 7.6, 8.4, 9.1], "rev-vdW-DF2": [8.9, 9.7, 10.2, 10.6], "optB88-vdW": [6.9, 8.0, 8.8, 9.4], "HSE06-D3(BJ)": [5.7, 7.1, 8.0, 8.7], "spread": [3.2, 2.6, 2.2, 1.9]}, "desorption_of_its_by_product": {"log10_prefactor_per_second_at_250_C": 18.7, "arrhenius_activation_energy_eV_at_250_C": {"r²SCAN+rVV10": 1.06, "rev-vdW-DF2": 1.4, "optB88-vdW": 1.43}, "log10_rate_constant_per_second": {"r²SCAN+rVV10": [6.0, 8.4, 10.1, 11.2], "rev-vdW-DF2": [2.0, 5.2, 7.3, 8.9], "optB88-vdW": [1.7, 4.9, 7.1, 8.7], "HSE06-D3(BJ)": ["at once", "at once", "at once", "at once"]}}, "log10_chance_that_a_colliding_molecule_reacts_before_it_leaves": {"r²SCAN+rVV10": [-5.8, -5.3, -5.2, -5.1], "rev-vdW-DF2": [-11.5, -9.1, -7.5, -6.4], "optB88-vdW": [-7.1, -5.6, -4.6, -3.9], "HSE06-D3(BJ)": [-6.7, -6.4, -6.1, -5.9], "spread": [5.7, 3.8, 2.9, 2.5]}, "log10_rate_per_site_per_second": {"r²SCAN+rVV10": [-1.5, -1.1, -1.0, -1.0], "rev-vdW-DF2": [-7.2, -4.9, -3.3, -2.2], "optB88-vdW": [-2.9, -1.4, -0.4, 0.2], "HSE06-D3(BJ)": [-2.4, -2.1, -1.9, -1.8], "spread": [5.7, 3.8, 2.9, 2.4]}}]}, "run_times": ["placing of the adsorbate's starts, by geometry alone: 5 s on 4 vCPUs (Intel Xeon).", "relaxations with a learned potential, and not DFT, 2 runs (122 atoms): 5 to 34 s each on one shared H100.", "anneals by molecular dynamics, and relaxations with a learned potential, and not DFT, 2 runs (111 to 122 atoms): 34 to 80 s each on one shared H100.", "search for poses with the learned potential PET-MAD-S 1.6.0 and D3 (122 atoms): 1,731 s on 16 vCPUs (AMD EPYC).", "r²SCAN+rVV10 relaxation in our DFT code, with the learned potential PET-MAD choosing the steps, 12 runs (101 to 122 atoms): 36 to 900 s each on 16 vCPUs (AMD EPYC, Intel Xeon).", "r²SCAN+rVV10 single point in our DFT code, with a search for lower electronic states, 12 runs (101 to 122 atoms): 43 to 670 s each on 16 vCPUs (AMD EPYC, Intel Xeon).", "r²SCAN+rVV10 relaxation of a molecule in our DFT code, with the learned potential PET-MAD choosing the steps (21 atoms): 65 s on 16 vCPUs (AMD EPYC).", "r²SCAN+rVV10 single point of a molecule in our DFT code, with a search for lower electronic states (21 atoms): 63 s on 16 vCPUs (AMD EPYC).", "search for the step's paths with the learned potential PET-MAD and D3(BJ) (122 atoms): 6,337 s on 32 vCPUs (AMD EPYC).", "first guesses at the step's saddles with the learned potential PET-MAD and D3(BJ) (122 atoms): 368 s on 16 vCPUs (AMD EPYC).", "searches for saddles and their ends with a learned potential, and not DFT, 3 runs (122 atoms): 52 to 386 s each on one shared H100.", "turning groups about their bonds, with no energies: 3 s on 4 vCPUs (AMD EPYC).", "checks of the proposed structures with the learned potential PET-MAD and D3(BJ) (122 atoms): 517 s on 8 vCPUs (Intel Xeon).", "r²SCAN+rVV10 search for saddles and their ends in our DFT code, with the learned potential PET-MAD choosing the steps (122 atoms): 2,541 s on 32 vCPUs (AMD EPYC).", "r²SCAN+rVV10 relaxation of a molecule in our DFT code, with the learned potential PET-MAD choosing the steps (11 atoms): 33 s on 8 vCPUs (AMD EPYC).", "r²SCAN+rVV10 single point of a molecule in our DFT code, with a search for lower electronic states (11 atoms): 33 s on 8 vCPUs (AMD EPYC).", "rev-vdW-DF2 single point of a molecule in our DFT code, with a search for lower electronic states (21 atoms): 27 s on 16 vCPUs (AMD EPYC).", "optB88-vdW single point of a molecule in our DFT code, with a search for lower electronic states (21 atoms): 67 s on 16 vCPUs (Intel Xeon).", "HSE06-D3(BJ) single point of a molecule in our DFT code, with a search for lower electronic states (21 atoms): 677 s on 16 vCPUs (Intel Xeon).", "rev-vdW-DF2 single point of a molecule in our DFT code, with a search for lower electronic states (11 atoms): 19 s on 8 vCPUs (AMD EPYC).", "optB88-vdW single point of a molecule in our DFT code, with a search for lower electronic states (11 atoms): 20 s on 8 vCPUs (AMD EPYC).", "HSE06-D3(BJ) single point of a molecule in our DFT code, with a search for lower electronic states (11 atoms): 22 s on 8 vCPUs (AMD EPYC).", "rev-vdW-DF2 single point in our DFT code, with a search for lower electronic states, 2 runs (101 to 122 atoms): 30 to 176 s each on 16 vCPUs (AMD EPYC, Intel Xeon).", "optB88-vdW single point in our DFT code, with a search for lower electronic states, 2 runs (101 to 122 atoms): 28 to 62 s each on 16 vCPUs (AMD EPYC).", "HSE06-D3(BJ) single point in our DFT code, with a search for lower electronic states (101 atoms): 16 s on one H200.", "rev-vdW-DF2 single points on 5 structures in our DFT code, with a search for lower electronic states (122 atoms): 1,425 s on 16 vCPUs (Intel Xeon).", "optB88-vdW single points on 5 structures in our DFT code, with a search for lower electronic states (122 atoms): 1,197 s on 16 vCPUs (Intel Xeon).", "HSE06-D3(BJ) single points on 5 structures in our DFT code, with a search for lower electronic states (122 atoms): 3,125 s on 16 vCPUs (Intel Xeon).", "r²SCAN+rVV10 force constants by finite differences in our DFT code, 13 runs (21 to 122 atoms): 93 to 3,632 s each on 16 vCPUs (AMD EPYC, Intel Xeon).", "HSE06-D3(BJ) single point in our DFT code, with a search for lower electronic states (122 atoms): 392 s on 16 vCPUs (AMD EPYC).", "r²SCAN+rVV10 force constants by finite differences in our DFT code (11 atoms): 580 s on 8 vCPUs (Intel Xeon).", "single points of a molecule or a capped cluster in HSE06-D3(BJ), ωB97M-V, r²SCAN+rVV10, in a triple-zeta basis, in our DFT code, 7 runs (6 to 27 atoms): 5 to 614 s each on 8 vCPUs (Intel Xeon)."]}